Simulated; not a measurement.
{"material": "amorphous SiO₂/largely crystalline HfO₂ with an oxide layer of 75% Rb and 25% Y", "family": "dipole layers between amorphous silica and largely crystalline hafnia", "design": {"dopant": "Rb", "codopant": "Y", "share": 25}, "added_cations_1e14_per_cm2": {"Rb": 5.44, "Y": 1.81}, "method": "Learned potentials made this structure. NEP89 quenched the two films, and PET-MAD relaxed them, and then, with every mass set to 25 u, melted the middle of the stack at 5000 K, held it at 3200 K for 4.5 ps, cooled it to 1400 K in 9 ps and then to 100 K, and relaxed it. r²SCAN at 500 eV (PAW, Γ point, dipole correction) then relaxed it for up to 12 steps, towards 0.12 eV/Å. Atoms tagged 0 stayed where the potentials put them, and those tagged 2 moved as one body. The undoped stacks' and crystalline oxides' values were calculated beforehand in the DFT code, with the same PAW files. A threshold shift is the vacuum step of a blank, which is the same stack with a layer of HfO₂, less this stack's.", "check_against_measurements": "This method missed its check: for six elements, differences between mean shifts were 0.32 V off, where 0.25 was allowed and predicting no change gives 0.44. That supports a large change's direction, and not its size. The other quantities are unchecked. No measured shift was compared for Rb. Measured with Y alone, in other stacks: −0.14 V for 0.1 nm of its oxide, and −0.22 V for 0.7 nm (Zheng et al., IEEE Transactions on Electron Devices, 2022).", "limits": "There is no silicon channel, gate metal or fixed charge, and the layer was put at the interface by hand. The potentials have no explicit long-range electrostatics. PET-MAD's energies favour large dipoles more than r²SCAN's do, so it probably exaggerates differences between layers. The slab's free faces can set its gap. The melt's height is fixed by an assumed volume for each oxide, which the added thickness mostly repeats.", "note": "This is one small glass. Its step scatters from glass to glass by 0.6 to 1.2 V, depending on the layer, so only the mean of many is a prediction. A state's shares are as the DFT code divides it among the atoms, and another division would give other shares.", "zero_of_the_shifts": "The blank only adds HfO₂ to HfO₂, which should shift nothing, yet its vacuum step lies 0.26 ± 0.05 V from that of the stack with no layer, for an unknown cause. So the zero of these shifts is unsure by about that much, and those from the blank were mostly more negative than the measured ones.", "threshold_shift_of_all_cells_V": {"mean": -1.668, "standard_error": 0.107, "cells": 122, "mean_from_the_stack_with_no_layer": -1.406}, "r2SCAN": {"vacuum_step_hafnia_less_silica_eV": 0.131, "slab_gap_eV": 3.7, "highest_filled_state_shares": {"O": 0.94, "Si": 0.0, "Hf": 0.03, "Rb": 0.01, "Y": 0.02}, "lowest_empty_state_shares": {"O": 0.6, "Si": 0.22, "Hf": 0.01, "Rb": 0.12, "Y": 0.04}, "threshold_shift_V": -1.776, "largest_force_left_eV_per_angstrom": 0.205, "dopants": {"Rb": {"effective_coordination_number": 6.17, "oxygen_bond_angstrom": 2.98, "share_of_its_oxygens_on_Si": 0.67, "share_of_its_oxygens_on_Hf": 0.33}, "Y": {"effective_coordination_number": 4.88, "oxygen_bond_angstrom": 2.236, "share_of_its_oxygens_on_Si": 0.1, "share_of_its_oxygens_on_Hf": 0.9}}, "Si_O_Si_bridges": 47, "oxygens_on_one_Si": 3, "O_O_bonds": 0}, "structure_from_the_learned_potentials": {"cell_angstrom": [10.5, 10.5, 29.0], "elements": "O Si Si O O Si Si O O Si O O Si O O O O O Si O O O O O O O O O Si O O Si O O O Si Si O O O Si O O O Si O O Si O O Si Si Si O Si O O O O Si O O Si Si Si O Si Si O O O O O O Hf O Hf Hf O O O O Hf Hf O Hf O O O O O O Hf Hf O O Hf Hf O O Hf O O Hf Hf O O O O Hf Hf O O Hf O O Hf O O O O O Hf O O Hf O Hf O Hf O O O O Hf O O O Hf O O O O Hf O Rb Rb O Rb Y O O Rb Y Rb O O Rb", "tags": "01110100000101101000111101010101000000001111011110100011100101011101100111221122212122111222121122112212222111121121112212121211122222121122112111111111111111", "positions_angstrom": [[0.079, 10.281, 7.512], [9.366, 1.954, 10.843], [7.744, 5.651, 10.847], [0.994, 3.679, 9.64], [1.404, 2.57, 7.308], [6.996, 3.353, 9.01], [5.028, 10.358, 6.876], [2.867, 2.865, 5.198], [10.083, 4.404, 7.532], [9.795, 4.608, 5.92], [2.537, 8.238, 8.28], [8.249, 2.628, 9.852], [1.362, 2.436, 5.686], [8.897, 9.104, 11.826], [1.25, 7.229, 12.766], [9.0, 10.304, 5.353], [8.786, 6.885, 10.391], [5.268, 10.115, 8.455], [1.043, 3.939, 8.108], [8.203, 4.44, 5.569], [8.618, 9.222, 9.107], [6.382, 6.441, 11.354], [0.263, 2.511, 11.621], [0.351, 8.64, 10.014], [4.459, 1.349, 6.572], [6.618, 10.303, 12.98], [0.972, 0.906, 5.296], [5.064, 7.759, 9.817], [0.024, 10.211, 5.874], [1.762, 4.738, 12.002], [4.045, 9.175, 6.343], [4.682, 3.07, 10.988], [6.815, 3.069, 7.352], [0.403, 8.743, 5.353], [2.076, 5.134, 7.713], [9.358, 0.05, 8.564], [3.682, 5.298, 7.935], [0.218, 3.483, 5.16], [10.279, 6.094, 5.47], [7.656, 1.917, 5.233], [4.854, 6.174, 10.765], [8.967, 10.088, 14.252], [8.377, 4.745, 11.964], [3.029, 2.679, 10.93], [0.621, 7.326, 6.093], [4.15, 5.397, 9.462], [4.902, 4.509, 11.604], [5.357, 9.302, 9.874], [6.641, 10.198, 10.469], [2.228, 7.192, 5.882], [8.294, 10.267, 12.844], [4.264, 2.882, 6.044], [7.805, 0.562, 6.098], [8.265, 0.832, 7.643], [5.75, 0.322, 11.695], [5.552, 2.816, 9.613], [7.249, 4.906, 9.416], [6.435, 10.212, 6.094], [4.238, 3.925, 7.301], [2.004, 6.381, 11.686], [4.31, 6.599, 7.181], [1.574, 6.484, 10.069], [3.308, 7.849, 6.891], [1.554, 3.419, 11.116], [1.164, 7.631, 9.003], [10.029, 0.877, 9.787], [7.058, 3.302, 5.781], [9.236, 8.417, 10.384], [3.625, 6.712, 11.739], [5.545, 3.432, 5.164], [0.199, 7.421, 7.678], [8.61, 1.211, 12.079], [9.488, 8.922, 18.013], [6.981, 7.57, 19.586], [4.238, 3.803, 22.315], [0.356, 3.806, 23.789], [5.702, 9.152, 19.728], [3.114, 7.389, 18.503], [5.654, 5.558, 21.832], [3.124, 5.553, 22.027], [2.798, 0.302, 23.837], [4.777, 6.071, 18.097], [6.902, 2.052, 23.415], [0.736, 5.419, 19.636], [8.376, 5.554, 22.027], [6.903, 9.052, 23.415], [4.257, 4.274, 16.297], [3.671, 10.491, 15.942], [9.876, 5.504, 18.086], [8.047, 7.302, 23.839], [5.607, 3.806, 23.787], [5.651, 2.056, 21.83], [3.36, 3.723, 17.986], [1.653, 9.051, 23.416], [6.888, 0.364, 15.991], [7.383, 2.775, 19.356], [1.653, 5.552, 23.417], [4.24, 7.304, 22.316], [1.715, 7.32, 19.932], [9.714, 7.299, 20.119], [1.653, 2.052, 23.415], [0.357, 0.306, 23.788], [1.842, 8.789, 17.819], [9.49, 3.803, 22.315], [9.489, 7.305, 22.315], [0.356, 7.308, 23.791], [0.402, 2.057, 21.831], [4.696, 3.873, 19.934], [9.815, 0.244, 20.256], [8.523, 7.108, 18.282], [5.774, 5.786, 19.76], [3.125, 9.052, 22.027], [4.73, 1.983, 17.955], [8.663, 3.687, 18.188], [8.048, 0.302, 23.838], [9.778, 3.83, 20.14], [5.323, 0.243, 17.053], [2.165, 2.389, 17.173], [2.798, 7.3, 23.84], [3.124, 2.055, 22.026], [7.812, 3.803, 16.4], [8.375, 9.054, 22.027], [2.045, 0.348, 17.078], [2.799, 3.802, 23.84], [1.561, 0.4, 19.116], [9.488, 0.304, 22.314], [4.541, 0.283, 20.296], [5.714, 1.948, 19.716], [9.766, 1.984, 17.97], [4.238, 0.304, 22.314], [5.606, 0.308, 23.788], [0.404, 5.558, 21.832], [8.375, 2.054, 22.025], [5.606, 7.306, 23.79], [0.418, 9.045, 19.55], [0.403, 9.056, 21.831], [6.609, 0.171, 18.791], [7.297, 5.274, 18.604], [6.903, 5.552, 23.416], [5.653, 9.056, 21.832], [4.42, 7.389, 20.215], [7.584, 7.025, 16.52], [8.049, 3.802, 23.839], [0.418, 1.968, 19.668], [1.764, 3.594, 19.597], [4.688, 8.293, 14.039], [2.395, 0.535, 9.131], [4.412, 9.98, 11.166], [1.704, 4.193, 15.04], [6.239, 5.264, 16.601], [2.229, 5.584, 18.078], [0.545, 0.232, 15.924], [7.139, 3.028, 13.807], [8.991, 0.122, 16.594], [1.165, 9.938, 13.374], [4.679, 8.944, 18.01], [5.315, 1.86, 11.948], [9.22, 6.834, 13.945]]}, "structure_after_r2SCAN": {"cell_angstrom": [10.5, 10.5, 29.0], "elements": "O Si Si O O Si Si O O Si O O Si O O O O O Si O O O O O O O O O Si O O Si O O O Si Si O O O Si O O O Si O O Si O O Si Si Si O Si O O O O Si O O Si Si Si O Si Si O O O O O O Hf O Hf Hf O O O O Hf Hf O Hf O O O O O O Hf Hf O O Hf Hf O O Hf O O Hf Hf O O O O Hf Hf O O Hf O O Hf O O O O O Hf O O Hf O Hf O Hf O O O O Hf O O O Hf O O O O Hf O Rb Rb O Rb Y O O Rb Y Rb O O Rb", "tags": "01110100000101101000111101010101000000001111011110100011100101011101100111221122212122111222121122112212222111121121112212121211122222121122112111111111111111", "positions_angstrom": [[0.079, 10.281, 7.512], [9.346, 1.995, 10.833], [7.841, 5.612, 10.731], [1.01, 3.679, 9.634], [1.404, 2.57, 7.308], [6.99, 3.339, 8.991], [5.028, 10.358, 6.876], [2.867, 2.865, 5.198], [10.083, 4.404, 7.532], [9.795, 4.608, 5.92], [2.537, 8.238, 8.28], [8.241, 2.611, 9.794], [1.362, 2.436, 5.686], [8.881, 9.128, 11.733], [1.428, 7.331, 12.689], [9.0, 10.304, 5.353], [8.836, 6.882, 10.296], [5.268, 10.115, 8.455], [1.043, 3.939, 8.108], [8.203, 4.44, 5.569], [8.616, 9.208, 9.043], [6.481, 6.342, 11.32], [0.275, 2.505, 11.602], [0.357, 8.657, 9.989], [4.459, 1.349, 6.572], [6.657, 10.216, 12.965], [0.972, 0.906, 5.296], [5.188, 7.711, 9.78], [0.024, 10.211, 5.874], [1.777, 4.766, 11.964], [4.045, 9.175, 6.343], [4.692, 3.011, 10.973], [6.815, 3.069, 7.352], [0.403, 8.743, 5.353], [2.076, 5.134, 7.713], [9.358, 0.05, 8.564], [3.682, 5.298, 7.935], [0.218, 3.483, 5.16], [10.279, 6.094, 5.47], [7.656, 1.917, 5.233], [4.947, 6.109, 10.739], [9.18, 10.093, 14.087], [8.572, 4.651, 11.733], [3.03, 2.67, 10.923], [0.621, 7.326, 6.093], [4.188, 5.372, 9.442], [4.961, 4.455, 11.558], [5.384, 9.27, 9.865], [6.642, 10.182, 10.459], [2.228, 7.192, 5.882], [8.32, 10.287, 12.797], [4.264, 2.882, 6.044], [7.805, 0.562, 6.098], [8.265, 0.832, 7.643], [5.748, 0.242, 11.723], [5.55, 2.788, 9.585], [7.263, 4.902, 9.321], [6.435, 10.212, 6.094], [4.238, 3.925, 7.301], [2.099, 6.383, 11.638], [4.31, 6.599, 7.181], [1.608, 6.49, 10.04], [3.308, 7.849, 6.891], [1.561, 3.427, 11.114], [1.167, 7.636, 8.996], [10.013, 0.883, 9.79], [7.058, 3.302, 5.781], [9.232, 8.422, 10.324], [3.716, 6.67, 11.677], [5.545, 3.432, 5.164], [0.199, 7.421, 7.678], [8.563, 1.244, 12.036], [9.988, 9.467, 17.392], [7.455, 8.113, 18.939], [4.755, 4.361, 21.604], [0.873, 4.364, 23.078], [6.174, 9.69, 19.009], [3.599, 7.952, 17.774], [6.171, 6.116, 21.121], [3.641, 6.111, 21.316], [3.315, 0.86, 23.126], [5.269, 6.658, 17.353], [7.419, 2.61, 22.704], [1.25, 5.99, 18.929], [8.892, 6.111, 21.316], [7.42, 9.61, 22.704], [4.928, 4.764, 15.586], [4.106, 11.046, 15.206], [10.379, 6.075, 17.407], [8.564, 7.86, 23.128], [6.124, 4.364, 23.076], [6.168, 2.614, 21.119], [3.868, 4.305, 17.176], [2.17, 9.609, 22.706], [7.353, 1.181, 15.341], [7.845, 3.239, 18.613], [2.17, 6.11, 22.707], [4.756, 7.861, 21.605], [2.214, 7.896, 19.199], [10.227, 7.841, 19.445], [2.17, 2.61, 22.704], [0.874, 0.864, 23.078], [2.345, 9.33, 17.004], [10.007, 4.361, 21.604], [10.006, 7.863, 21.604], [0.873, 7.866, 23.08], [0.919, 2.615, 21.121], [5.188, 4.426, 19.162], [10.339, 0.809, 19.535], [9.016, 7.668, 17.682], [6.217, 6.352, 19.049], [3.642, 9.61, 21.316], [5.147, 2.472, 17.244], [9.141, 4.259, 17.589], [8.565, 0.86, 23.127], [10.272, 4.392, 19.439], [5.77, 0.78, 16.322], [2.638, 2.948, 16.451], [3.314, 7.858, 23.129], [3.641, 2.613, 21.315], [8.468, 4.484, 15.717], [8.891, 9.612, 21.316], [2.484, 0.908, 16.336], [3.316, 4.36, 23.13], [2.06, 0.936, 18.38], [10.005, 0.862, 21.603], [5.027, 0.822, 19.574], [6.145, 2.494, 18.996], [10.304, 2.615, 17.283], [4.755, 0.862, 21.603], [6.123, 0.865, 23.077], [0.921, 6.116, 21.122], [8.892, 2.612, 21.314], [6.123, 7.864, 23.08], [0.919, 9.624, 18.87], [0.92, 9.614, 21.12], [7.087, 0.674, 18.036], [7.779, 5.818, 17.965], [7.42, 6.11, 22.706], [6.17, 9.614, 21.121], [4.892, 7.946, 19.498], [8.042, 7.658, 15.955], [8.566, 4.36, 23.129], [0.967, 2.542, 18.967], [2.261, 4.174, 18.876], [3.916, 8.15, 14.08], [2.385, 0.532, 9.139], [4.419, 9.893, 11.155], [0.828, 4.029, 14.835], [6.806, 5.869, 15.917], [2.724, 6.143, 17.321], [0.9, 0.9, 15.262], [6.933, 3.328, 13.644], [9.368, 0.683, 16.106], [1.203, 10.189, 12.848], [5.143, 9.469, 17.283], [5.296, 1.782, 11.91], [9.456, 6.979, 13.676]]}, "run_times": ["melt and quench of 2 cells with the learned potential PET-MAD, 64 runs (158 atoms): 3,027 to 5,849 s each on 4 vCPUs (AMD EPYC).", "r²SCAN relaxation, 123 runs (158 atoms): 144 to 1,060 s each on 16 vCPUs (AMD EPYC, Intel Xeon).", "HSE06 single point, 4 runs (158 atoms): 428 to 952 s each on 16 vCPUs (AMD EPYC, Intel Xeon)."]}